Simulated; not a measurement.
{"formula": "LiTlS", "space_group": "P4/nmm", "property": "point defect", "of": {"defect": "N on S's site"}, "method": {"name": "HSE06 supercell at one k-point, with the atoms held where r²SCAN+rVV10 left them after a search in PBEsol, and corrected for its size", "program": "VASP 6.6.1, with our DFT code for the band gap and the permittivities, and pydefect 0.10.1 for the correction"}, "notes": ["Charges from +3 to −1 were calculated, in a supercell of 48 atoms whose images lie 11.1 Å apart. There, at one mean-value k-point, away from Γ, VASP relaxed 20 defect structures with PBEsol, and then, with r²SCAN+rVV10, the best at each charge that the defect held. A relaxation stops, often at its first step in the second functional, once it is predicted to gain under 4 meV more in the first or 8 meV in the second, and that gain is counted. One that runs out of steps may have up to 50 meV left. The size correction (after Kumagai and Oba) uses a static permittivity of 12 to 83 by axis.", "The remaining notes are on the crystal's structure and ground state.", "The gap in r²SCAN+rVV10 is typically 20 to 30% too narrow, by our tests.", "With spin–orbit coupling a gap in r²SCAN+rVV10 is usually too narrow, so it needn't be nearer the real one than the gap without."], "caution": "Some of these results are doubtful; see the notes after them.", "structure": {"origin_choice": 2, "cell": {"a": 3.919, "c": 8.35}, "sites": [["Li", "2a", 0.75, 0.25, 0], ["Tl", "2c", 0.25, 0.25, 0.3427], ["S", "2c", 0.25, 0.25, 0.8288]], "relaxed_in": "r²SCAN+rVV10", "starting_structure": "a calculated one, made by putting other elements into a structure from the Materials Project or the Crystallography Open Database and relaxing it with the learned potential PET-OMat"}, "values": {"host_band_gap_eV": 1.51, "stable_charges": null, "transition_levels": [{"charges": "+3/+2", "above_valence_band_eV": 0.48, "below_conduction_band_eV": 1.03}, {"charges": "+2/0", "above_valence_band_eV": null, "below_conduction_band_eV": null}, {"charges": "0/-1", "above_valence_band_eV": 0.98, "below_conduction_band_eV": 0.53}]}, "ground_state": {"method": "r²SCAN+rVV10", "program": "our DFT code", "energy_above_hull_meV_per_atom": 34, "magnetic_order": "none"}, "notes_on_the_results": {"notes": ["VASP then ran HSE06 on five of the defect's structures and on the perfect cell, with the atoms held. Those are the states that were stable in r²SCAN or might become so, and the hybrid hasn't tested any other charge. The valence-band top is the perfect cell's highest level, moved by r²SCAN's step from its k-point to the true top, and the gap of 1.5 eV is HSE06's by our DFT code. These values leave out spin–orbit coupling, which narrows the ground state's gap by 0.15 eV.", "The study in r²SCAN has these doubts. The closed shell at a charge of +1 came out unstable beside a stable open one, from whose structure it wasn't started. So a lower form or spin of it may have been missed, and its energy and levels aren't settled. That charge may be the lowest in mid-gap, so the energy there isn't settled. The hybrid ran only on its structures, so a level beside a charge of +1 isn't settled here either.", "As the Fermi level rises through the gap, the defect's charge seems to go from +3 to +2, then 0, then −1. (+3/+2) lies 0.48 eV above the valence-band top and 1.03 eV below the conduction-band bottom. (+2/0) isn't settled, and came out 0.70 eV above the valence-band top and 0.81 eV below the conduction-band bottom. It takes more than one electron at once, but there the charge +1 lies 0.05 eV higher, so near that a negative U isn't shown. (0/−1) lies 0.98 eV above the valence-band top and 0.53 eV below the conduction-band bottom.", "Counting from the valence-band top, the study from r²SCAN+rVV10's energies, in the same gap, has (+3/+2) at 0.43 eV; (+2/0) at 0.52 eV; (0/−1) at 0.87 eV. Not all of that study's levels are settled.", "At a charge of −1, it has 4 Li at 2.10 Å and 4 Tl at 2.73 to 2.89 Å, where S had 4 Li at 2.43 Å and 4 Tl at 3.12 Å. At a charge of 0, with one unpaired electron and 75% of the atoms' spin on one N, it has 4 Li at 2.06 to 2.10 Å and 2 Tl at 2.53 to 2.61 Å, where S had 4 Li at 2.43 Å and 4 Tl at 3.12 Å (of which 2 Tl are now 3.60 Å away), and lies 0.5 Å off the site, and 2 Tl atoms have moved 0.8 to 0.9 Å towards the defect's site. At a charge of +2, with one unpaired electron and 61% of the atoms' spin on one N, it has 1 S at 1.65 Å, 1 Li at 1.95 Å and 2 Tl at 2.50 to 2.58 Å, where S had 4 Li at 2.43 Å and 4 Tl at 3.12 Å (of which 3 Li are now 3.77 to 5.14 Å away and 2 Tl are now 5.30 to 5.37 Å away), and lies 2.6 Å off the site. At a charge of +3, with two unpaired electrons and 83% of the atoms' spin on one N and one S, it has 1 S at 1.58 Å, 1 Li at 1.98 Å and 2 Tl at 2.71 to 2.77 Å, where S had 4 Li at 2.43 Å and 4 Tl at 3.12 Å (of which 3 Li are now 3.84 to 5.20 Å away and 2 Tl are now 5.37 to 5.41 Å away), and lies 2.7 Å off the site.", "At a charge of −1 at least one starting structure didn't settle, or rearranged the whole cell, and is left out. Not every starting structure settled in the search for a distortion that traps a hole at a charge of −1, so a lower state at a charge of 0 may have been missed.", "Each charge's spin was chosen at a k-point that splits degenerate levels, and in PBEsol unless another came close there, so a higher one may be the true one. At a charge of +2 and +3 it has moved so far that it is really an interstitial beside a vacancy. Only the nearest neighbours are listed, so longer bonds may be left out."], "on_the_method": {"known_error": "Only two deep acceptors' levels were checked, which were 0.06 and 0.13 eV deeper than measured."}}, "run_times": {"this_property": ["Our DFT code, r²SCAN single point, 2 runs (6 atoms): 5 s (64 k-points) and 7 s (294 k-points) on 4 vCPUs (Intel Xeon).", "Our DFT code, r²SCAN single point with band energies, 4 runs (6 atoms): from 5 s (64 k-points, bands at 20 k-points) to 8 s (64 k-points, bands at 64 k-points) on 4 vCPUs (Intel Xeon), summing to 24 s.", "Our DFT code, HSE06 single point with band energies (6 atoms, 128 k-points, bands at 4 k-points): 35 s on 16 vCPUs (Intel Xeon).", "Our DFT code, r²SCAN DFPT Γ-point phonons, permittivity and Born charges with their ground state (6 atoms, 128 k-points, further k-points of its own for the field's response): 31 s on 16 vCPUs (Intel Xeon).", "Our DFT code, r²SCAN DFPT Γ-point phonons with their ground state (6 atoms, 432 k-points): 33 s on 16 vCPUs (Intel Xeon).", "pydefect, finite-size charge corrections, 33 runs: 2 to 4 s each on 4 vCPUs (AMD EPYC), summing to 87 s.", "Its runs, timed or not, include those on the perfect crystal, and the semilocal search for the defect's structures."]}}